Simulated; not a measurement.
{"film": "hydrogenated amorphous silicon carbide (SiC:H) with 42% H", "gas": "HCl", "bond": "Si–Si", "reaction": "Si–Si + HCl → Si–Cl + H–Si", "method": "Plane-wave PAW DFT in VASP 6.6.1, at Γ, in fixed periodic cells with one molecule and no spin. The learned potential PET-MAD, with D3(BJ), proposed paths from each bond's roomiest sides, chose the bonds that DFT repeats, and chose the optimiser's steps. r²SCAN+rVV10 converged every minimum and saddle on its own forces at 400 eV, and relaxed down both sides of each saddle. Vibrations, and the energies that an outcome or a doubt quotes, are also at those settings. The other energies are single points at those structures, at 600 eV and with harder PAW datasets for most non-metals, in r²SCAN+rVV10, r²SCAN, rev-vdW-DF2 and PBE0-D3(BJ), of which the last three may prefer other structures. The top and the products were also tried as a triplet and with opposed spins, in r²SCAN+rVV10.", "cells": "The film is modelled by 5 periodic cells, with no surface, which were chosen from 12 for a low energy and a wide gap. Each was built from chosen groups, with no dangling bond, by Wooten, Winer and Weaire's bond switching on our own rough springs, at a chosen 1.95 g/cm³, so its chemistry is assumed, and a deposited film has more defects. The learned potential PET-MAD-S 1.6 then relaxed each, with or without a brief anneal, and kept whichever of 70 or more local disturbances lowered it, and r²SCAN+rVV10 relaxed it to zero stress. This record uses 5 of them, with their atoms relaxed again in VASP.", "atoms_in_a_cell": {"Si": 40, "C": 44, "H": 60}, "check_against_measurements": "These reactions missed our check against the literature, which is thin, and covers only H₂O and H₂ at Si–O, Ge–O, Si–Si and Si–N. With zero-point energies, r²SCAN+rVV10's lowest energies of reaction were 0.5 to 1.6 eV under four measured enthalpies, in silica, a sodium silicate and amorphous silicon, with one sign right. That mean error of 1.1 eV, or 530% of their size, misses both our first mark of 35% and the looser 0.3 eV that replaced it. Looking afterwards, we found each measured value between our lowest and typical ones, so these quickly made cells' most strained bonds are probably weaker than those that such measurements see. Only two of three measured orders were right, as H₂ came out harder to free from silicon than from its nitride. Two barriers met their mark of 25% on average, which says little: H₂'s release from silicon was 36% too high, and SiO₂'s typical barrier for H₂O matched a value that a model only extrapolates from the growth of cracks.", "known_errors": "In 14 such reactions of small molecules, all four functionals put the top too low against CCSD(T), by 0.16 to 0.23 eV on average (12 to 18%). So their agreement doesn't bound the error, and a rate may be 10³ to 10⁴ times too high at 25 °C, though tunnelling would raise the true one. Their energies of reaction were 0.03 to 0.05 eV off (4 to 8%). At 26 bonds in films, none of them a sulphide or selenide, our second DFT code agreed in r²SCAN+rVV10 to about 0.01 eV (1 to 2%). So did a 2×2×2 mesh, but for In₂O₃ and silicon's Si–Si, where it was 0.05 to 0.08 eV higher (3 to 13%). The search can miss the molecule's lowest pose near a bond, which leaves a barrier too low. The rest is by the learned potential. In a cell twice as wide, tops moved by 0.05 eV on average (3%) and products by 0.08 eV (13%), mostly down. The choice of random bonds leaves a typical value unsure by about 0.2 eV (11% of a top, and 27% of an energy of reaction), and a lowest value depends on these cells' few most strained bonds. In eight cases of silicon's compounds with no metal, a search with twice the effort moved no lowest or median top or energy of reaction by over 0.07 eV (7% of their mean size).", "definitions": "The molecule H–Y splits across one of the film's bonds M–X, to give M–Y and X–H. Here M is Si, X is Si, and Y is the molecule's Cl. Energies over the free gas include the strain of making room in a cell of fixed volume, which a surface would spare, and which can outweigh the bonds' own energies in a dense film or for a large molecule. The molecule reacts alone, inside the film. A second molecule, a surface, a charge or a radical can lower the barrier greatly. Other reactions, as where H goes to an atom that isn't bonded to M, weren't searched, and may be easier or end lower. These products too may lie lower once they have moved further apart. The top is the path's highest saddle, and the barrier counts from the lowest minimum found before it, which is usually the intact molecule near the bond or bound to M. Its way through the film to that minimum isn't included, and may be the slower step. The potential also proposed other forms of the molecule and of the products near the path's two ends, and the ways between those and the path weren't followed. The energy of reaction is that of the products' lowest form found. Where the film relaxed lower once the gas was taken away, energies count from that. Rates are for one bond, by harmonic transition-state theory, with no tunnelling or back reaction. Only the molecule, M, X and X's own H vibrate, none more softly than 60 cm⁻¹. A prefactor goes with the barrier as given, and so holds the zero-point term. The rate at 1 bar is the rate once there times the chance that a molecule is there, in equilibrium with an ideal gas, and free energies have each gas at 1 bar. The film needn't last at these temperatures.", "search": "The cells have 40 such bonds, counting each from both ends. The potential searched 40 at random. At the random ones it found products that didn't last at 21, a saddle at 8, other bonds reacting too or instead at 7, no path at 3 and the molecule splitting at another bond first at 1. Those counts aren't DFT's. At each bond with a barrier the potential then tried eight more poses of the intact molecule, and any in which the film had moved far or settled was passed over. DFT relaxed the lowest if it looked likely to add at least 0.08 eV and a tenth to the barrier, beyond any lasting change of the film at the path's start. ", "summary_eV": {"the lowest top over the free gas": {"r²SCAN+rVV10": 0.26, "r²SCAN": 0.56, "rev-vdW-DF2": 0.29, "PBE0-D3(BJ)": 0.35}, "the barrier at the bond with the lowest top": {"r²SCAN+rVV10": 0.58, "r²SCAN": 0.59, "rev-vdW-DF2": 0.56, "PBE0-D3(BJ)": 0.66}, "the lowest energy of reaction": {"r²SCAN+rVV10": -0.97, "r²SCAN": -0.68, "rev-vdW-DF2": -0.72, "PBE0-D3(BJ)": -1.0}, "a typical top over the free gas": {"r²SCAN+rVV10": 1.62, "r²SCAN": 1.93, "rev-vdW-DF2": 1.61, "PBE0-D3(BJ)": 1.65, "note": "It's over 3 bonds. The potential found a path of this reaction's own at only 8 of 40 random bonds."}, "a typical barrier": {"r²SCAN+rVV10": 1.52, "r²SCAN": 1.52, "rev-vdW-DF2": 1.46, "PBE0-D3(BJ)": 1.61, "note": "It's over 3 bonds. The potential found a path of this reaction's own at only 8 of 40 random bonds."}, "a typical energy of reaction": {"r²SCAN+rVV10": 0.1, "r²SCAN": 0.38, "rev-vdW-DF2": 0.18, "PBE0-D3(BJ)": 0.1, "note": "It's over 3 bonds. The potential found a path of this reaction's own at only 8 of 40 random bonds."}}, "methods_agree_on": {"the sign of the lowest energy of reaction": true, "the sign of a typical energy of reaction": true, "the order of the bonds' tops": true, "the order of their energies of reaction": true}, "bonds": [{"cell": 1, "atoms_M_and_X": [6, 4], "chosen_for": "being typical", "outcome": "The path has 2 saddles. The barrier counts from another minimum of the molecule's, which lies 0.04 eV under the path's start.", "over_the_free_gas_and_the_bare_film_eV": {"before the top": {"r²SCAN+rVV10": -0.2, "r²SCAN": 0.13, "rev-vdW-DF2": -0.18, "PBE0-D3(BJ)": -0.25}, "top": {"r²SCAN+rVV10": 1.32, "r²SCAN": 1.63, "rev-vdW-DF2": 1.34, "PBE0-D3(BJ)": 1.35}, "products": {"r²SCAN+rVV10": 0.56, "r²SCAN": 0.85, "rev-vdW-DF2": 0.7, "PBE0-D3(BJ)": 0.45}}, "barrier_eV": {"r²SCAN+rVV10": 1.53, "r²SCAN": 1.5, "rev-vdW-DF2": 1.52, "PBE0-D3(BJ)": 1.6}, "r²SCAN+rVV10": {"zero-point_energies_to_add_eV": {"before the top": 0.04, "top": 0.05, "products": 0.1}, "top's_imaginary_wavenumber_with_the_rest_of_the_film_held_per_cm": 25, "each_step's_start,_saddle_and_end_over_the_path's_start,_at_the_search's_settings,_eV": [[0.0, 1.29, 0.01], [0.01, 1.5, 0.74]], "bare_film": {"M's_neighbours_Å": "H 1.48, C 1.95, Si 2.33, Si 2.40", "X's_neighbours_Å": "C 1.86, C 1.86, C 1.91, Si 2.40", "angles_at_X_from_M_degrees": [89, 111, 119], "distances_Å": {"M–X": 2.4}, "Bader_charges": {"M": 1.09, "X": 2.21}, "gap_at_Γ_eV": {"r²SCAN+rVV10": 3.16, "PBE0-D3(BJ)": 4.57}}, "before the top": {"distances_Å": {"M–X": 2.4, "M–Y": 4.3, "Y–H": 1.36, "X–H": 4.97}, "Bader_charges": {"M": 1.1, "X": 2.21, "Y": -0.44, "H": 0.35}, "Y's_neighbours_Å": "H 1.36", "gap_at_Γ_eV": {"r²SCAN+rVV10": 3.17, "PBE0-D3(BJ)": 4.58}}, "top": {"distances_Å": {"M–X": 3.12, "M–Y": 2.74, "Y–H": 2.67, "X–H": 1.72}, "Bader_charges": {"M": 1.89, "X": 2.68, "Y": -0.68, "H": -0.72}, "other_bonds_changed": {"made": {"Si(M)–H(H)": 1}}, "gap_at_Γ_eV": {"r²SCAN+rVV10": 2.55, "PBE0-D3(BJ)": 3.94}}, "products": {"distances_Å": {"M–X": 3.46, "M–Y": 2.09, "Y–H": 2.6, "X–H": 1.5}, "Bader_charges": {"M": 1.63, "X": 2.74, "Y": -0.77, "H": -0.68}, "Y's_neighbours_Å": "Si 2.09", "gap_at_Γ_eV": {"r²SCAN+rVV10": 3.17, "PBE0-D3(BJ)": 4.59}}, "atoms_about_M_at_the_top_Å": "Si(M) 0.00 0.00 0.00; H 1.18 -0.74 0.48; H(H) -1.06 1.01 0.61; C -1.06 -1.15 -1.09; Si 1.36 1.23 -1.35; H 1.30 -2.32 0.41; Cl(Y) 0.25 0.05 2.72; H -1.49 -1.13 2.29; Si -0.14 -1.14 -2.74; H -0.69 2.01 2.14; Si(X) -2.16 2.25 0.16; Si -2.78 -0.36 -1.39; C -2.51 1.55 -1.50; Si -0.64 3.46 1.92; H 1.72 1.63 3.30; C -3.34 1.78 1.47; C -1.48 3.95 0.25; H -2.98 2.10 2.45; H 0.76 -2.14 4.22; Si -3.93 2.78 -1.89; H 1.60 -0.55 4.94; H -3.13 4.00 -1.96", "rates": {"25 °C": {"log10_prefactor_per_s": 12.2, "log10_rate_once_there_per_s": -13.6, "log10_rate_at_1_bar_per_s": -18.1, "its_range_over_the_methods": [-23.3, -18.1], "free_energy_of_reaction_eV": 1.11}, "400 °C": {"log10_prefactor_per_s": 12.2, "log10_rate_once_there_per_s": 0.8, "log10_rate_at_1_bar_per_s": -5.3, "its_range_over_the_methods": [-7.6, -5.3], "free_energy_of_reaction_eV": 1.73}, "900 °C": {"log10_prefactor_per_s": 12.3, "log10_rate_once_there_per_s": 5.7, "log10_rate_at_1_bar_per_s": -0.9, "its_range_over_the_methods": [-2.2, -0.9], "free_energy_of_reaction_eV": 2.53}}}}, {"cell": 2, "atoms_M_and_X": [40, 8], "chosen_for": "low products", "outcome": "The path has 3 saddles.", "over_the_free_gas_and_the_bare_film_eV": {"before the top": {"r²SCAN+rVV10": 0.29, "r²SCAN": 0.6, "rev-vdW-DF2": 0.37, "PBE0-D3(BJ)": 0.22}, "top": {"r²SCAN+rVV10": 2.18, "r²SCAN": 2.51, "rev-vdW-DF2": 2.11, "PBE0-D3(BJ)": 2.32}, "products": {"r²SCAN+rVV10": -0.97, "r²SCAN": -0.68, "rev-vdW-DF2": -0.72, "PBE0-D3(BJ)": -1.0}}, "barrier_eV": {"r²SCAN+rVV10": 1.89, "r²SCAN": 1.91, "rev-vdW-DF2": 1.74, "PBE0-D3(BJ)": 2.1}, "r²SCAN+rVV10": {"zero-point_energies_to_add_eV": {"before the top": 0.06, "top": -0.03, "products": 0.12}, "top's_imaginary_wavenumber_with_the_rest_of_the_film_held_per_cm": 680, "each_step's_start,_saddle_and_end_over_the_path's_start,_at_the_search's_settings,_eV": [[0.0, 1.9, -0.05], [-0.05, 0.22, -0.07], [-0.07, 0.78, -1.25]], "bare_film": {"M's_neighbours_Å": "H 1.49, C 1.83, C 1.88, Si 2.49", "X's_neighbours_Å": "C 1.93, C 1.96, C 1.97, Si 2.49", "angles_at_X_from_M_degrees": [98, 107, 135], "distances_Å": {"M–X": 2.49}, "Bader_charges": {"M": 2.13, "X": 1.84}, "gap_at_Γ_eV": {"r²SCAN+rVV10": 3.07, "PBE0-D3(BJ)": 4.47}}, "before the top": {"distances_Å": {"M–X": 2.48, "M–Y": 5.32, "Y–H": 1.32, "X–H": 5.47}, "Bader_charges": {"M": 2.14, "X": 1.84, "Y": -0.38, "H": 0.32}, "Y's_neighbours_Å": "H 1.32", "gap_at_Γ_eV": {"r²SCAN+rVV10": 3.07, "PBE0-D3(BJ)": 4.46}}, "top": {"distances_Å": {"M–X": 3.19, "M–Y": 3.25, "Y–H": 1.54, "X–H": 3.14}, "Bader_charges": {"M": 2.07, "X": 2.1, "Y": -0.47, "H": 0.07}, "gap_at_Γ_eV": {"r²SCAN+rVV10": 1.49, "PBE0-D3(BJ)": 2.84}}, "products": {"distances_Å": {"M–X": 3.96, "M–Y": 2.06, "Y–H": 2.58, "X–H": 1.47}, "Bader_charges": {"M": 2.79, "X": 2.69, "Y": -0.78, "H": -0.68}, "Y's_neighbours_Å": "Si 2.06", "gap_at_Γ_eV": {"r²SCAN+rVV10": 3.2, "PBE0-D3(BJ)": 4.6}}, "atoms_about_M_at_the_top_Å": "Si(M) 0.00 0.00 0.00; H 1.01 -0.92 -0.63; C 0.81 0.46 1.58; H(H) 0.23 0.77 -1.66; C -1.64 -0.90 0.11; H 1.60 -0.30 1.72; H 0.08 -1.62 -2.30; Si 1.75 2.00 1.19; H 2.27 1.84 -0.18; Si -2.83 0.22 -0.76; H -1.22 1.88 -1.98; Si(X) -0.94 3.04 0.16; Cl(Y) 0.39 0.56 -3.18; C -2.23 1.52 -2.09; H 1.38 2.25 -2.34; C 0.64 3.55 1.09; H 2.62 1.02 -2.56; H 2.67 -0.71 -2.79; C -2.10 2.95 1.67; C 3.29 0.18 -2.71; Si -0.54 3.52 2.62; Si -3.33 2.94 -1.61; C -2.15 4.17 -0.81; H -0.81 0.20 -5.12; C -1.81 -0.19 -4.93; Si -3.17 4.34 0.85", "rates": {"25 °C": {"log10_prefactor_per_s": 14.1, "log10_rate_once_there_per_s": -17.8, "log10_rate_at_1_bar_per_s": -31.0, "its_range_over_the_methods": [-36.7, -29.9], "free_energy_of_reaction_eV": -0.4}, "400 °C": {"log10_prefactor_per_s": 13.4, "log10_rate_once_there_per_s": -0.7, "log10_rate_at_1_bar_per_s": -10.8, "its_range_over_the_methods": [-13.3, -10.3], "free_energy_of_reaction_eV": 0.23}, "900 °C": {"log10_prefactor_per_s": 13.2, "log10_rate_once_there_per_s": 5.1, "log10_rate_at_1_bar_per_s": -3.8, "its_range_over_the_methods": [-5.2, -3.5], "free_energy_of_reaction_eV": 1.04}}}}, {"cell": 3, "atoms_M_and_X": [10, 2], "chosen_for": "a low top", "outcome": "The path has one saddle.", "over_the_free_gas_and_the_bare_film_eV": {"before the top": {"r²SCAN+rVV10": -0.31, "r²SCAN": -0.03, "rev-vdW-DF2": -0.28, "PBE0-D3(BJ)": -0.31}, "top": {"r²SCAN+rVV10": 0.26, "r²SCAN": 0.56, "rev-vdW-DF2": 0.29, "PBE0-D3(BJ)": 0.35}, "products": {"r²SCAN+rVV10": -0.36, "r²SCAN": -0.07, "rev-vdW-DF2": -0.25, "PBE0-D3(BJ)": -0.26}}, "barrier_eV": {"r²SCAN+rVV10": 0.58, "r²SCAN": 0.59, "rev-vdW-DF2": 0.56, "PBE0-D3(BJ)": 0.66}, "r²SCAN+rVV10": {"zero-point_energies_to_add_eV": {"before the top": 0.04, "top": -0.02, "products": 0.09}, "top's_imaginary_wavenumber_with_the_rest_of_the_film_held_per_cm": 839, "bare_film": {"M's_neighbours_Å": "C 1.85, C 1.88, C 1.88, Si 2.40", "X's_neighbours_Å": "C 1.89, C 1.89, C 1.98, Si 2.40", "angles_at_X_from_M_degrees": [96, 101, 118], "distances_Å": {"M–X": 2.4}, "Bader_charges": {"M": 2.12, "X": 2.0}, "gap_at_Γ_eV": {"r²SCAN+rVV10": 2.92, "PBE0-D3(BJ)": 4.32}}, "before the top": {"distances_Å": {"M–X": 2.4, "M–Y": 4.32, "Y–H": 1.31, "X–H": 4.57}, "Bader_charges": {"M": 2.11, "X": 2.01, "Y": -0.38, "H": 0.32}, "Y's_neighbours_Å": "H 1.31", "gap_at_Γ_eV": {"r²SCAN+rVV10": 2.92, "PBE0-D3(BJ)": 4.32}}, "top": {"distances_Å": {"M–X": 2.67, "M–Y": 3.03, "Y–H": 1.69, "X–H": 2.0}, "Bader_charges": {"M": 2.44, "X": 2.3, "Y": -0.57, "H": -0.23}, "gap_at_Γ_eV": {"r²SCAN+rVV10": 2.93, "PBE0-D3(BJ)": 4.33}}, "products": {"distances_Å": {"M–X": 3.07, "M–Y": 2.46, "Y–H": 2.46, "X–H": 1.55}, "Bader_charges": {"M": 2.71, "X": 2.7, "Y": -0.73, "H": -0.76}, "Y's_neighbours_Å": "Si 2.46", "other_bonds_changed": {"made": {"Si(M)–H(H)": 1}}, "gap_at_Γ_eV": {"r²SCAN+rVV10": 2.83, "PBE0-D3(BJ)": 4.23}}, "atoms_about_M_at_the_top_Å": "Si(M) 0.00 0.00 0.00; H(H) 0.16 0.47 -1.71; C -1.37 -0.12 1.21; C 0.61 -1.75 -0.19; C 1.21 1.19 0.77; H 1.56 -1.67 -0.75; H 0.63 2.06 1.11; H 1.98 1.55 0.08; Si(X) -1.77 0.03 -1.99; H -0.56 2.53 -0.91; Cl(Y) 1.65 0.84 -2.41; C -2.97 1.20 -1.02; C -2.22 -1.77 -1.95; Si -2.02 2.81 -1.06; H -0.45 1.21 -3.70; C -1.29 0.51 -3.74; H 2.27 -1.78 -2.89; H 1.15 3.73 -1.86; H -2.12 1.07 -4.18; H 1.50 -1.22 -4.46; H 1.83 2.72 -4.48", "rates": {"25 °C": {"log10_prefactor_per_s": 13.3, "log10_rate_once_there_per_s": 3.5, "log10_rate_at_1_bar_per_s": 1.4, "its_range_over_the_methods": [-3.6, 1.4], "free_energy_of_reaction_eV": 0.16}, "400 °C": {"log10_prefactor_per_s": 12.8, "log10_rate_once_there_per_s": 8.4, "log10_rate_at_1_bar_per_s": 3.7, "its_range_over_the_methods": [1.5, 3.7], "free_energy_of_reaction_eV": 0.74}, "900 °C": {"log10_prefactor_per_s": 12.6, "log10_rate_once_there_per_s": 10.1, "log10_rate_at_1_bar_per_s": 4.7, "its_range_over_the_methods": [3.4, 4.7], "free_energy_of_reaction_eV": 1.48}}}}, {"cell": 5, "atoms_M_and_X": [20, 22], "chosen_for": "being typical", "outcome": "The path has one saddle. The barrier counts from another minimum of the molecule's, which lies 0.04 eV under the path's start.", "over_the_free_gas_and_the_bare_film_eV": {"before the top": {"r²SCAN+rVV10": 0.14, "r²SCAN": 0.42, "rev-vdW-DF2": 0.22, "PBE0-D3(BJ)": 0.07}, "top": {"r²SCAN+rVV10": 1.24, "r²SCAN": 1.54, "rev-vdW-DF2": 1.24, "PBE0-D3(BJ)": 1.33}, "products": {"r²SCAN+rVV10": -0.58, "r²SCAN": -0.31, "rev-vdW-DF2": -0.48, "PBE0-D3(BJ)": -0.57}}, "barrier_eV": {"r²SCAN+rVV10": 1.1, "r²SCAN": 1.13, "rev-vdW-DF2": 1.02, "PBE0-D3(BJ)": 1.26}, "r²SCAN+rVV10": {"zero-point_energies_to_add_eV": {"before the top": 0.06, "top": -0.03, "products": 0.1}, "top's_imaginary_wavenumber_with_the_rest_of_the_film_held_per_cm": 922, "bare_film": {"M's_neighbours_Å": "C 1.86, C 1.88, Si 2.28, Si 2.39", "X's_neighbours_Å": "H 1.49, C 1.83, C 1.91, Si 2.39", "angles_at_X_from_M_degrees": [98, 116, 116], "distances_Å": {"M–X": 2.39}, "Bader_charges": {"M": 1.65, "X": 2.0}, "gap_at_Γ_eV": {"r²SCAN+rVV10": 2.84, "PBE0-D3(BJ)": 4.35}}, "before the top": {"distances_Å": {"M–X": 2.39, "M–Y": 5.48, "Y–H": 1.3, "X–H": 5.56}, "Bader_charges": {"M": 1.58, "X": 2.01, "Y": -0.37, "H": 0.32}, "Y's_neighbours_Å": "H 1.30", "gap_at_Γ_eV": {"r²SCAN+rVV10": 2.8, "PBE0-D3(BJ)": 4.32}}, "top": {"distances_Å": {"M–X": 2.75, "M–Y": 2.88, "Y–H": 1.69, "X–H": 2.13}, "Bader_charges": {"M": 1.58, "X": 2.24, "Y": -0.54, "H": -0.2}, "gap_at_Γ_eV": {"r²SCAN+rVV10": 2.64, "PBE0-D3(BJ)": 4.12}}, "products": {"distances_Å": {"M–X": 3.61, "M–Y": 2.11, "Y–H": 2.49, "X–H": 1.47}, "Bader_charges": {"M": 2.09, "X": 2.72, "Y": -0.77, "H": -0.68}, "Y's_neighbours_Å": "Si 2.11", "gap_at_Γ_eV": {"r²SCAN+rVV10": 2.88, "PBE0-D3(BJ)": 4.37}}, "atoms_about_M_at_the_top_Å": "Si(M) 0.00 0.00 0.00; H(H) 0.35 1.66 0.47; C 0.37 -1.07 -1.45; C -1.88 -0.01 0.00; Si 0.85 -1.26 1.69; H -2.14 -1.07 0.15; H -0.23 -0.72 -2.31; H 0.04 -2.09 -1.25; H -2.25 0.27 -0.99; H -2.35 0.58 0.78; Si(X) 2.00 1.67 -0.88; Cl(Y) -0.53 2.18 1.82; H -0.66 -2.87 0.39; Si 2.10 -0.97 -2.13; H 1.84 2.04 1.72; H -2.04 2.36 -0.98; C 2.06 0.90 -2.53; H 1.11 1.04 -3.07; H -0.64 3.11 -1.73; H 1.64 3.11 -0.84; C 3.74 1.33 -0.21; H -2.37 0.87 3.31; H -3.12 2.49 1.43; C 2.45 2.92 1.92; H 1.79 3.78 1.80; H -0.67 4.41 1.00; Si 3.97 2.84 0.87", "rates": {"25 °C": {"log10_prefactor_per_s": 14.0, "log10_rate_once_there_per_s": -4.5, "log10_rate_at_1_bar_per_s": -15.1, "its_range_over_the_methods": [-20.2, -15.0], "free_energy_of_reaction_eV": -0.04}, "400 °C": {"log10_prefactor_per_s": 13.4, "log10_rate_once_there_per_s": 5.1, "log10_rate_at_1_bar_per_s": -3.6, "its_range_over_the_methods": [-5.9, -3.6], "free_energy_of_reaction_eV": 0.56}, "900 °C": {"log10_prefactor_per_s": 13.2, "log10_rate_once_there_per_s": 8.5, "log10_rate_at_1_bar_per_s": 0.4, "its_range_over_the_methods": [-0.9, 0.5], "free_energy_of_reaction_eV": 1.32}}}}, {"cell": 5, "atoms_M_and_X": [20, 34], "chosen_for": "a low top", "outcome": "The path has one saddle. The barrier counts from another minimum of the molecule's, which lies 0.04 eV under the path's start.", "over_the_free_gas_and_the_bare_film_eV": {"before the top": {"r²SCAN+rVV10": 0.14, "r²SCAN": 0.42, "rev-vdW-DF2": 0.22, "PBE0-D3(BJ)": 0.07}, "top": {"r²SCAN+rVV10": 1.14, "r²SCAN": 1.44, "rev-vdW-DF2": 1.15, "PBE0-D3(BJ)": 1.18}, "products": {"r²SCAN+rVV10": 0.88, "r²SCAN": 1.17, "rev-vdW-DF2": 0.92, "PBE0-D3(BJ)": 0.9}}, "barrier_eV": {"r²SCAN+rVV10": 1.0, "r²SCAN": 1.03, "rev-vdW-DF2": 0.93, "PBE0-D3(BJ)": 1.11}, "r²SCAN+rVV10": {"zero-point_energies_to_add_eV": {"before the top": 0.06, "top": -0.02, "products": 0.08}, "top's_imaginary_wavenumber_with_the_rest_of_the_film_held_per_cm": 737, "bare_film": {"M's_neighbours_Å": "C 1.86, C 1.88, Si 2.28, Si 2.39", "X's_neighbours_Å": "C 1.86, C 1.92, C 1.93, Si 2.28", "angles_at_X_from_M_degrees": [103, 112, 117], "distances_Å": {"M–X": 2.28}, "Bader_charges": {"M": 1.65, "X": 1.74}, "gap_at_Γ_eV": {"r²SCAN+rVV10": 2.84, "PBE0-D3(BJ)": 4.35}}, "before the top": {"distances_Å": {"M–X": 2.28, "M–Y": 5.48, "Y–H": 1.3, "X–H": 5.38}, "Bader_charges": {"M": 1.57, "X": 1.82, "Y": -0.37, "H": 0.32}, "Y's_neighbours_Å": "H 1.30", "gap_at_Γ_eV": {"r²SCAN+rVV10": 2.81, "PBE0-D3(BJ)": 4.32}}, "top": {"distances_Å": {"M–X": 2.48, "M–Y": 2.97, "Y–H": 1.76, "X–H": 1.86}, "Bader_charges": {"M": 1.69, "X": 2.38, "Y": -0.58, "H": -0.44}, "other_bonds_changed": {"made": {"Si(M)–H(H)": 1}}, "gap_at_Γ_eV": {"r²SCAN+rVV10": 2.88, "PBE0-D3(BJ)": 4.39}}, "products": {"distances_Å": {"M–X": 2.83, "M–Y": 2.67, "Y–H": 2.45, "X–H": 1.55}, "Bader_charges": {"M": 1.91, "X": 2.7, "Y": -0.72, "H": -0.79}, "other_bonds_changed": {"made": {"Si(M)–H(H)": 1}}, "gap_at_Γ_eV": {"r²SCAN+rVV10": 2.91, "PBE0-D3(BJ)": 4.41}}, "atoms_about_M_at_the_top_Å": "Si(M) 0.00 0.00 0.00; H(H) 0.00 0.23 1.69; C 0.34 -1.39 -1.20; C -1.88 -0.02 -0.04; H -0.33 -1.09 -2.02; H -2.15 -0.98 0.42; Si 1.83 1.38 -0.79; H -2.23 -0.03 -1.07; Si(X) 0.71 -1.49 1.86; H -2.36 0.78 0.53; H 0.04 -2.40 -0.94; Cl(Y) -0.69 1.72 2.31; H 1.58 1.89 1.75; H -0.87 -3.02 0.53; C -0.43 -2.99 1.52; C 2.63 -1.53 1.87; H 1.46 -3.38 0.17; C 0.67 -0.98 3.61; H -1.27 -2.84 2.22; H -0.90 3.84 1.09; H -3.28 2.19 1.56; H -2.54 0.39 3.40; Si 2.56 -0.74 3.57; H -0.22 1.25 5.08; Si 1.13 -2.67 4.39", "rates": {"25 °C": {"log10_prefactor_per_s": 13.8, "log10_rate_once_there_per_s": -3.1, "log10_rate_at_1_bar_per_s": -13.7, "its_range_over_the_methods": [-18.8, -13.7], "free_energy_of_reaction_eV": 1.39}, "400 °C": {"log10_prefactor_per_s": 13.2, "log10_rate_once_there_per_s": 5.7, "log10_rate_at_1_bar_per_s": -3.1, "its_range_over_the_methods": [-5.4, -3.1], "free_energy_of_reaction_eV": 1.96}, "900 °C": {"log10_prefactor_per_s": 13.0, "log10_rate_once_there_per_s": 8.7, "log10_rate_at_1_bar_per_s": 0.7, "its_range_over_the_methods": [-0.6, 0.7], "free_energy_of_reaction_eV": 2.69}}}}, {"cell": 5, "atoms_M_and_X": [22, 20], "chosen_for": "being typical", "outcome": "The path has 2 saddles.", "over_the_free_gas_and_the_bare_film_eV": {"before the top": {"r²SCAN+rVV10": 0.38, "r²SCAN": 0.69, "rev-vdW-DF2": 0.41, "PBE0-D3(BJ)": 0.29}, "top": {"r²SCAN+rVV10": 2.31, "r²SCAN": 2.62, "rev-vdW-DF2": 2.25, "PBE0-D3(BJ)": 2.27}, "products": {"r²SCAN+rVV10": 0.32, "r²SCAN": 0.61, "rev-vdW-DF2": 0.33, "PBE0-D3(BJ)": 0.42}}, "barrier_eV": {"r²SCAN+rVV10": 1.93, "r²SCAN": 1.93, "rev-vdW-DF2": 1.83, "PBE0-D3(BJ)": 1.98}, "r²SCAN+rVV10": {"zero-point_energies_to_add_eV": {"before the top": 0.06, "top": -0.02, "products": 0.1}, "top's_imaginary_wavenumber_with_the_rest_of_the_film_held_per_cm": 948, "each_step's_start,_saddle_and_end_over_the_path's_start,_at_the_search's_settings,_eV": [[0.0, 1.94, 0.37], [0.37, 1.23, -0.06]], "bare_film": {"M's_neighbours_Å": "H 1.49, C 1.83, C 1.91, Si 2.39", "X's_neighbours_Å": "C 1.86, C 1.88, Si 2.28, Si 2.39", "angles_at_X_from_M_degrees": [95, 115, 130], "distances_Å": {"M–X": 2.39}, "Bader_charges": {"M": 2.0, "X": 1.65}, "gap_at_Γ_eV": {"r²SCAN+rVV10": 2.84, "PBE0-D3(BJ)": 4.35}}, "before the top": {"distances_Å": {"M–X": 2.38, "M–Y": 4.58, "Y–H": 1.29, "X–H": 5.43}, "Bader_charges": {"M": 2.02, "X": 1.65, "Y": -0.32, "H": 0.3}, "Y's_neighbours_Å": "H 1.29", "gap_at_Γ_eV": {"r²SCAN+rVV10": 2.88, "PBE0-D3(BJ)": 4.38}}, "top": {"distances_Å": {"M–X": 2.58, "M–Y": 2.91, "Y–H": 1.8, "X–H": 1.98}, "Bader_charges": {"M": 2.41, "X": 1.42, "Y": -0.55, "H": -0.23}, "gap_at_Γ_eV": {"r²SCAN+rVV10": 2.59, "PBE0-D3(BJ)": 4.04}}, "products": {"distances_Å": {"M–X": 4.2, "M–Y": 2.05, "Y–H": 2.41, "X–H": 1.49}, "Bader_charges": {"M": 2.78, "X": 2.12, "Y": -0.78, "H": -0.66}, "Y's_neighbours_Å": "Si 2.05", "gap_at_Γ_eV": {"r²SCAN+rVV10": 2.84, "PBE0-D3(BJ)": 4.35}}, "atoms_about_M_at_the_top_Å": "Si(M) 0.00 0.00 0.00; H 0.20 1.45 0.05; C -0.13 -0.80 -1.60; H(H) -1.70 0.56 0.29; C 1.56 -0.48 0.83; H -1.10 -0.54 -2.05; Si(X) -2.04 -1.28 0.93; Si 1.53 1.12 1.83; H -0.65 0.22 2.63; Si -0.24 -2.64 -1.16; Cl(Y) -1.86 2.19 -0.46; Si 1.17 -0.08 -2.71; C -2.01 -2.46 -0.50; H 0.54 2.97 -1.36; H -0.74 1.97 2.64; H -2.53 -2.06 -1.37; H -3.70 0.64 -0.55; Si -1.36 -2.82 2.55; C -3.80 -0.87 1.41; H -2.49 -3.40 -0.24; H -1.04 3.58 2.06; H -3.97 0.16 1.72; H -3.31 2.09 1.97; H -2.42 2.09 -3.25; H -4.42 -1.10 0.54; C -4.53 1.23 -0.91; H -4.09 -1.54 2.23; Si -4.61 2.91 -0.01; H -3.02 4.78 -0.37", "rates": {"25 °C": {"log10_prefactor_per_s": 13.9, "log10_rate_once_there_per_s": -18.6, "log10_rate_at_1_bar_per_s": -33.3, "its_range_over_the_methods": [-38.5, -32.3], "free_energy_of_reaction_eV": 0.87}, "400 °C": {"log10_prefactor_per_s": 13.2, "log10_rate_once_there_per_s": -1.2, "log10_rate_at_1_bar_per_s": -11.7, "its_range_over_the_methods": [-14.0, -11.3], "free_energy_of_reaction_eV": 1.47}, "900 °C": {"log10_prefactor_per_s": 13.0, "log10_rate_once_there_per_s": 4.7, "log10_rate_at_1_bar_per_s": -4.2, "its_range_over_the_methods": [-5.5, -4.0], "free_energy_of_reaction_eV": 2.26}}}}], "run_times": ["r²SCAN+rVV10 relaxation of the film alone, in VASP, 5 runs (144 atoms): 176 to 213 s each on 16 vCPUs (AMD EPYC, Intel Xeon).", "a search for the reaction's paths with the learned potential PET-MAD and D3(BJ), 5 runs (146 atoms): 4,035 to 5,909 s each on 8 vCPUs (AMD EPYC).", "r²SCAN+rVV10 search for the saddle and its two sides, in VASP, with the learned potential PET-MAD choosing the steps, 6 runs (146 atoms): 1,490 to 5,013 s each on 16 vCPUs (AMD EPYC, Intel Xeon).", "r²SCAN+rVV10 relaxation of the products, in VASP, with the learned potential PET-MAD choosing the steps, 6 runs (146 atoms): 172 to 248 s each on 16 vCPUs (AMD EPYC).", "r²SCAN+rVV10 relaxation of the film once the gas is taken out, in VASP, with the learned potential PET-MAD choosing the steps, 6 runs (144 atoms): 193 to 474 s each on 16 vCPUs (AMD EPYC, Intel Xeon).", "a search for the molecule's other poses with the learned potential PET-MAD and D3(BJ), 6 runs (146 atoms): 78 to 108 s each on 4 vCPUs (AMD EPYC).", "single points in r²SCAN+rVV10, then rev-vdW-DF2, then r²SCAN, then PBE0-D3(BJ), in VASP, 23 runs (2 to 146 atoms): 176 to 1,191 s each on 16 vCPUs (AMD EPYC, Intel Xeon).", "r²SCAN+rVV10 vibrations of the reacting atoms, by finite differences, in VASP, 24 runs (144 to 146 atoms): 484 to 1,455 s each on 16 vCPUs (AMD EPYC, Intel Xeon).", "r²SCAN+rVV10 single points with no spin, opposed spins and as a triplet, in VASP, 12 runs (146 atoms): 354 to 905 s each on 16 vCPUs (AMD EPYC, Intel Xeon).", "r²SCAN+rVV10 relaxation of the intact molecule, in VASP, with the learned potential PET-MAD choosing the steps, 2 runs (146 atoms): 99 to 248 s each on 16 vCPUs (AMD EPYC).", "r²SCAN+rVV10 relaxation and vibrations of the free gas, in VASP (2 atoms): 303 s on 16 vCPUs (Intel Xeon)."]}